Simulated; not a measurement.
{"step": "H in the O vacancy + H on a nearby anion → the vacancy + H₂, in a cell of charge +2", "site": "a vacancy of O", "place": "0.8 Å into the monoclinic HfO₂ from interface 2, monoclinic HfO₂(001) over amorphous SiO₂", "stack": "monoclinic HfO₂(001) on amorphous SiO₂", "series": ["the reactions of one O vacancy (at O131, a vacancy of O) in a stack of monoclinic HfO₂(001) on amorphous SiO₂, by the reagent"], "model": "The clean cell has 267 atoms and is 11.5 × 11.6 Å in the plane. It repeats 13 Å of monoclinic HfO₂ and 14 Å of amorphous SiO₂, with no vacuum. The periodic stack has 13 Å of monoclinic HfO₂(001), at its own lattice, and 14 Å of amorphous SiO₂, with two abrupt interfaces and no hydrogen. The glass was melted and quenched between the crystal's faces, with springs to keep the crystal whole, on the learned potential NEP89, and then annealed on the learned potential PET-MAD, while a restraint kept the layers from polarising along the normal. This one was chosen from 8 that r²SCAN relaxed, by their energies, gaps, built-in fields and odd coordinations. r²SCAN aged it by keeping whichever of 377 local disturbances lowered it, and relaxed its atoms and its period. It is one model of many possible local structures.", "method": "Plane-wave PAW DFT in our DFT code, with waves that fade out about a cutoff of 510 eV and end at 561, the one k-point (¼, ¼, ¼) and 0.01 eV of Gaussian smearing. A model of springs sketched routes for this step, with its possible partners and the sides from which they meet. A learned potential followed those, and proposed 4 routes. The meta-GGA r²SCAN took a single point at each one's top, and relaxed the ends of each, with all atoms free in a fixed lattice. It ran a climbing-image nudged elastic band of five inner images on 3 of them, and the one with about the lowest top is given, with a preference for the named bonds and for low ends. The screened hybrid HSE06 then relaxed that route's ends and band again. The values in the double range-separated hybrid HISS are single points on HSE06's structures. A charge's periodic images are removed by this study's own solution of Komsa and Pasquarello's model for layered dielectrics. A band edge is the bulk's in the same functional, lined up by the potential in its layer. Every functional's start, top and end were solved with a search for lower electronic states. This is one step at one site of one model, and another mechanism can be lower. The energies have no vibrations, tunnelling or temperature.", "known_errors": "Against 10 measured activation energies of H₂'s reaction with dangling bonds and of the H's loss, with zero-point terms, HSE06 was 0.35 eV off on average (16% of their size). That missed our marks, but beat predicting no change between like cases. The others' mean misses were: HISS 0.36 eV (17%), r²SCAN 0.39 eV (18%). At the Si and Ge of a channel, its barriers counted from H₂ in the gas were on average 0.33 eV too low (21%), and its energies to free an H atom 0.48 eV too high (18%). Some of the measured barriers count from H₂ dissolved in the oxide, which could move that first error by 0.1 eV (6%) either way. Those are all in Si, SiGe, SiC or SiO₂, and no other material's, passivant's or step's energy was checked. In 162 cases drawn at random, a wider search from another seed found a top over 0.1 eV lower in r²SCAN for 11, by up to 1.05 eV (65% of its barrier). In 124 cases, VASP's r²SCAN barrier on the same structures differed by 0.01 eV on average (0.9%).", "conventions": "The reaction energy is the end's less the start's. Each is this route's own local minimum, with the reactants or the products side by side, and their lowest form can lie well under it. Atoms keep their numbers in the clean stack, but for added ones and the site's own H, which follow those, and z runs across the layers. Each near atom is given in one periodic image, so a bond may cross the cell's edge. An IAO charge is an atom's charge in our DFT code's intrinsic atomic orbitals. This thin cell's gap is wider than the bulk's, so it can hold a carrier on atoms that it would leave in a thick layer.", "bonds_in_HSE06": {"broken": ["Hf4–H268", "O143–H269"], "formed": ["H268–H269"]}, "barrier_eV": {"HSE06": 1.24, "HISS": 1.4, "r²SCAN": 1.13}, "reverse_barrier_eV": {"HSE06": 0.06, "HISS": 0.09, "r²SCAN": 0.05}, "reaction_energy_eV": {"HSE06": 1.18, "HISS": 1.31, "r²SCAN": 1.08}, "agreement_of_the_functionals": {"spread_of_the_barrier": "0.27 eV, or 22% of HSE06's barrier", "all_give_the_reaction_energy_one_sign": true}, "paths": {"HSE06": {"distance_along_it_angstrom": [0.0, 0.55, 0.65, 1.22, 1.71, 2.25, 3.05], "uncorrected_energy_eV": [0.0, 0.07, 0.07, 0.28, 0.59, 1.28, 1.22], "lengths_angstrom": {"Hf4–H268": [2.06, 2.08, 2.09, 2.29, 2.65, 2.81, 3.02], "Hf7–H268": [1.97, 1.97, 1.97, 1.97, 1.95, 2.14, 2.27], "O143–H269": [0.97, 0.97, 0.97, 0.97, 1.0, 1.55, 2.18], "H268–H269": [2.82, 2.34, 2.34, 1.77, 1.4, 0.84, 0.77]}}, "r²SCAN": {"distance_along_it_angstrom": [0.0, 0.45, 0.91, 1.35, 1.82, 2.25, 3.03], "uncorrected_energy_eV": [0.0, 0.04, 0.16, 0.38, 0.75, 1.17, 1.11], "lengths_angstrom": {"Hf4–H268": [2.05, 2.07, 2.16, 2.44, 2.73, 2.81, 2.99], "Hf7–H268": [1.97, 1.97, 1.97, 1.95, 1.99, 2.13, 2.26], "O143–H269": [0.97, 0.97, 0.97, 0.98, 1.06, 1.58, 2.19], "H268–H269": [2.81, 2.47, 2.0, 1.63, 1.22, 0.84, 0.77]}}}, "hydrogen's_vibrations_in_r²SCAN": {"moving_atoms_with_all_others_held": ["H268", "H269"], "harmonic_modes_per_cm": {"start": [525, 628, 787, 829, 1632, 3545], "top": ["204i", 405, 835, 1008, 1203, 2828], "end": [259, 378, 560, 723, 828, 3997]}, "zero_point_energy_to_add_eV": {"barrier": {"H": -0.103, "D": -0.073}, "reverse_barrier": {"H": -0.029, "D": -0.02}, "reaction_energy": {"H": -0.074, "D": -0.053}}}, "rates": {"about": "Estimates as (kT/h) exp(−barrier/kT), with any zero-point term above, and with no entropy or tunnelling. They are for atoms that already lie as at that end, so the supply of a reactant isn't in them. A barrier under 0.15 eV has none, nor has a path with no top between its ends, or an end that is held or that lies over a dip. The isotope ratio is from the harmonic partition functions of the modes above. An error of 0.1 eV is a factor of 18 at 125 °C, and of 6 at 400 °C.", "forward at 125 °C": {"log10_per_second": {"HSE06": -1.5, "HISS": -3.5, "r²SCAN": -0.1}, "spread_in_decades": 3.4, "rate_over_that_with_D_for_every_moving_H": 2.6}, "forward at 400 °C": {"log10_per_second": {"HSE06": 4.6, "HISS": 3.4, "r²SCAN": 5.5}, "spread_in_decades": 2.1, "rate_over_that_with_D_for_every_moving_H": 2.0}}, "electrons_in_HSE06": {"gap of monoclinic HfO₂, eV": 5.68, "start": {"iao_charges": {"H268": -0.35, "H269": 0.41, "Hf7": 1.51, "Hf4": 1.56, "O143": -0.74}, "localised orbitals over the valence edge of monoclinic HfO₂": [{"eV": 5.14, "spin": "both", "filling": 0.0, "largest_shares": {"Hf7": 0.29, "H268": 0.11, "Hf4": 0.05, "O125": 0.05}}]}, "top": {"iao_charges": {"H268": -0.16, "H269": 0.19, "Hf7": 1.51, "Hf4": 1.58, "O143": -0.73}, "localised orbitals over the valence edge of monoclinic HfO₂": [{"eV": 4.97, "spin": "both", "filling": 0.0, "largest_shares": {"Hf7": 0.18, "Hf4": 0.17, "H268": 0.12, "O125": 0.05}}]}, "end": {"iao_charges": {"H268": 0.02, "H269": 0.08, "Hf7": 1.51, "Hf4": 1.57, "O143": -0.73}, "localised orbitals over the valence edge of monoclinic HfO₂": [{"eV": 4.94, "spin": "both", "filling": 0.0, "largest_shares": {"Hf7": 0.25, "Hf4": 0.1, "H268": 0.09, "H269": 0.08}}]}}, "ends_in_HSE06": {"start": [{"atom": "H268", "bonds_angstrom": {"Hf7": 1.974, "Hf4": 2.056}, "bond_angles_degrees": [140.6]}, {"atom": "H269", "bonds_angstrom": {"O143": 0.967}}, {"atom": "Hf7", "bonds_angstrom": {"O125": 1.957, "H268": 1.974, "O99": 2.033, "O103": 2.092, "O258": 2.094, "O119": 2.189}}, {"atom": "Hf4", "bonds_angstrom": {"O203": 1.963, "O126": 2.025, "H268": 2.056, "O120": 2.157, "O209": 2.176, "O137": 2.214, "O101": 2.33}}, {"atom": "O143", "bonds_angstrom": {"H269": 0.967, "Hf2": 1.988, "Hf8": 2.329}, "bond_angles_degrees": [108.4, 119.3, 132.3]}], "end": [{"atom": "H268", "bonds_angstrom": {"H269": 0.769, "Hf7": 2.275}, "bond_angles_degrees": [88.7]}, {"atom": "H269", "bonds_angstrom": {"H268": 0.769}}, {"atom": "Hf7", "bonds_angstrom": {"O125": 1.967, "O103": 1.976, "O99": 2.045, "O258": 2.075, "O119": 2.136, "H268": 2.275}}, {"atom": "Hf4", "bonds_angstrom": {"O203": 1.97, "O126": 2.017, "O137": 2.087, "O120": 2.11, "O101": 2.175, "O209": 2.18}}, {"atom": "O143", "bonds_angstrom": {"Hf2": 1.884, "Hf8": 2.096}, "bond_angles_degrees": [112.5]}]}, "near_atoms_in_HSE06_angstrom": {"start": {"H269": [0.0, -1.24, -1.01], "H268": [-0.61, 1.08, 0.47], "O143": [0.26, -1.59, -0.14], "O203": [-2.29, 0.21, -1.12], "Hf7": [0.91, 2.02, 1.32], "Hf2": [1.97, -1.49, 0.88], "O119": [1.8, 0.16, 2.03], "O126": [-2.25, -1.09, 1.42], "O230": [2.27, 0.06, -1.75], "Hf4": [-2.62, 0.78, 0.73], "O208": [0.14, -0.19, -3.1], "Hf8": [-1.26, -2.85, 1.08], "O99": [-0.09, 1.53, 3.02], "O102": [0.38, -2.02, 2.35], "O134": [-1.68, -2.07, -1.97], "O258": [1.99, 2.78, -0.31], "Si188": [-2.61, -0.77, -2.32], "O148": [1.2, 2.18, -2.8], "O125": [-0.09, 3.7, 1.47], "O209": [-3.03, 2.67, -0.27], "Si173": [1.36, 3.41, -1.75], "O234": [-0.64, -4.09, -0.58], "O120": [-2.66, 2.36, 2.2], "Si164": [-1.07, -3.56, -2.08], "O103": [2.64, 2.65, 2.31], "O226": [0.17, -3.51, -3.07], "O137": [-4.66, 0.76, -0.14], "O101": [-4.19, 0.27, 2.38], "Si180": [-4.52, 2.26, -0.82]}, "top, those over 0.1 Å from the start": {"H269": [0.0, 0.0, 0.0], "H268": [-0.14, 0.83, -0.04], "O143": [0.25, -1.53, 0.01], "Hf7": [1.02, 2.01, 1.32], "Hf4": [-2.83, 0.76, 0.77], "Hf8": [-1.18, -2.78, 1.06], "O99": [-0.19, 1.44, 2.86], "O102": [0.4, -2.04, 2.45]}, "end, those over 0.1 Å from the start": {"H269": [0.03, 0.51, -0.18], "H268": [-0.13, 1.22, -0.43], "O143": [0.25, -1.65, -0.01], "O203": [-2.27, 0.23, -1.02], "Hf7": [1.05, 2.04, 1.34], "Hf4": [-2.85, 0.75, 0.79], "Hf8": [-1.17, -2.79, 1.04], "O99": [-0.21, 1.43, 2.83], "O102": [0.4, -2.03, 2.46]}}, "other_routes_in_r²SCAN": ["Its top lies 0.02 eV over the given one's.", "Its top lies 0.09 eV over the given one's."], "run_times": ["r²SCAN relaxation in our DFT code (267 atoms): 128 s on 16 vCPUs (AMD EPYC).", "r²SCAN single point with a search for lower states in our DFT code, 4 runs (267 to 268 atoms): 174 to 423 s each on 32 vCPUs (AMD EPYC, Intel Xeon).", "sketches of the reaction's routes from a model of springs: 3 s on 2 vCPUs (Intel Xeon).", "searches for saddles and their ends with a learned potential, and not DFT (268 atoms): 34 s on one shared H100.", "r²SCAN single point in our DFT code, 4 runs (268 atoms): 83 to 201 s each on 16 vCPUs (AMD EPYC, Intel Xeon).", "r²SCAN relaxation of a reaction's end in our DFT code, 8 runs (268 atoms): 152 to 541 s each on 16 vCPUs (AMD EPYC, Intel Xeon, Intel Xeon Platinum 8488C).", "r²SCAN elastic band in our DFT code, 3 runs (268 atoms): 768 to 1,717 s each on 32 vCPUs (AMD EPYC, Intel Xeon).", "HSE06 relaxation in our DFT code (267 atoms): 445 s on 32 vCPUs (AMD EPYC).", "HSE06 single point with a search for lower states in our DFT code (267 atoms): 61 s on one H200.", "HSE06 relaxation of a reaction's end in our DFT code, 2 runs (268 atoms): 381 to 789 s each on 32 vCPUs (AMD EPYC, AMD EPYC 9755).", "HSE06 elastic band in our DFT code (268 atoms): 137 s on one H100.", "HSE06 single point with a search for lower states in our DFT code, 3 runs (268 atoms): 65 to 66 s each on one H100.", "HISS single point with a search for lower states in our DFT code, 3 runs (268 atoms): 81 to 82 s each on one H100.", "HISS single point with a search for lower states in our DFT code (267 atoms): 89 s on one H200.", "r²SCAN displacements of hydrogen in our DFT code, 3 runs (268 atoms): 702 to 913 s each on 16 vCPUs (AMD EPYC, Intel Xeon, Intel Xeon 6975P-C)."]}